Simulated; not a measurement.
{"formula": "Ag2PtF6", "space_group": "R-3", "property": "surface energy and band edges", "of": {"face": "(1 0 -1 1)", "termination": "F, with Ag at 0.24 Å beneath it as cut"}, "method": {"name": "r²SCAN+rVV10 on a slab, with HSE06 for the band edges that are marked so", "program": "dft", "known_error": "In our tests on ten faces, ionisation energies were on average 0.4 eV off in HSE06 and 0.8 in r²SCAN, and up to 1.1 and 1.7 too low (MgO), and seven faces' affinities 0.3 and 0.4 eV off on average, and up to 0.9 and 1.2; the surface energy is untested."}, "notes": ["Layers, chains or molecules can stay where the learned potential left them, with forces under the limit, so the outer atoms' moves are unsure.", "The cut breaks 15.7 Ag–F (2.45 to 2.56 Å) bonds per nm², for the two new faces together.", "The slab is bare and stoichiometric. A learned potential (PET-OMat) chose its cut and starting positions, from which r²SCAN+rVV10 relaxed it, with its middle held. A reconstruction may have been missed.", "The values leave out spin–orbit coupling.", "The remaining notes are on the crystal's structure and ground state.", "r²SCAN+rVV10 puts Cu's and Ag's filled d levels too high, so such a compound's gap is typically 1 to 2 eV too narrow, and can close."], "caution": "The crystal's structure or ground state is in some doubt; see the notes after the results.", "structure": {"cell": {"a": 6.052, "c": 11.534}, "sites": [["Ag", "6c", 0, 0, 0.2899], ["Pt", "3a", 0, 0, 0], ["F", "18f", 0.0412, 0.2926, 0.0879]], "relaxed_in": "r²SCAN+rVV10", "starting_structure": "a calculated one, made by putting other elements into a structure from the Materials Project or the Crystallography Open Database and relaxing it with the learned potential PET-OMat", "slab": {"atoms": 45, "thickness_A": 23.9, "surface_cell": {"a": 5.2, "b": 5.2, "gamma": 108.8}}}, "values": {"surface_energy_J_per_m2": 0.37, "ionisation_energy_eV": 7.0, "electron_affinity_eV": 4.43, "ionisation_energy_hse06_eV": 8.06, "electron_affinity_hse06_eV": 3.87, "gap_at_face_eV": 2.57, "tensile_surface_stress_averaged_over_directions_N_per_m": -0.5, "outer_atoms_move_out_from_slab_middle_A": {"F": -0.13}}, "ground_state": {"method": "r²SCAN+rVV10", "program": "dft", "energy_above_hull_meV_per_atom": 0, "magnetic_order": "none"}, "notes_on_the_results": {"notes": ["The remaining notes are on the crystal's structure and ground state.", "The crystal's relaxation moved far from the starting structure."]}, "run_times": {"this_property": ["The learned potential PET-OMat, first guess at the structure, which DFT may not use (9 atoms): 10 s on 4 vCPUs (Intel Xeon).", "The learned potential PET-OMat, screening and relaxations of candidate slabs, 3 runs (at most 128 atoms): from 1.7 min (1 face) to 6.5 min (14 faces) on 16 vCPUs (AMD EPYC), summing to 10 min.", "r²SCAN+rVV10 relaxation in a fixed cell, 6 runs (cell with vacuum): from 10 s (27 atoms, 9 k-points, 6 steps) to 50 s (45 atoms, 16 k-points, 4 steps) on 16 vCPUs (AMD EPYC), summing to 2.8 min.", "r²SCAN+rVV10 single point, 7 runs: from 7 s (27 atoms, 4 k-points, cell with vacuum) to 17 s (27 atoms, 16 k-points, cell with vacuum) on 4 vCPUs (AMD EPYC), summing to 78 s.", "r²SCAN+rVV10 single point, 5 runs (16 k-points, cell with vacuum): from 10 s (27 atoms) to 24 s (45 atoms) on 16 vCPUs (AMD EPYC), summing to 89 s.", "r²SCAN+rVV10 single point with band energies, 3 runs (45 atoms, 16 k-points, cell with vacuum): from 21 s (bands at 8 k-points) to 49 s (bands at 29 k-points) on 16 vCPUs (AMD EPYC), summing to 1.9 min.", "r²SCAN+rVV10 single point with band energies, 2 runs (9 atoms, bands at 1 k-point): 5 s (4×4×4 k-mesh) and 6 s (80 k-points) on 4 vCPUs (AMD EPYC).", "HSE06 single point with band energies (9 atoms, 80 k-points, bands at 1 k-point): 19 s on 16 vCPUs (AMD EPYC).", "HSE06 single point, 3 runs (27 atoms, cell with vacuum): from 19 s (4 k-points) to 37 s (6 k-points) on 16 vCPUs (AMD EPYC), summing to 93 s.", "Together these used 4.9 vCPU-hours.", "These runs were for 3 cuts of its faces together."]}}